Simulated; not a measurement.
{"formula": "AgGaSeS", "space_group": "I2_12_12_1", "property": "electric field gradients and quadrupole couplings", "method": {"name": "r²SCAN", "program": "dft", "known_error": "In our tests on 74 crystals, 83 quadrupole couplings of various elements lay typically 10% from the measured ones, and within 25% four times in five, though small ones can be far off."}, "notes": ["The gradients are for atoms at rest. Vzz is the tensor's principal value of largest size. A coupling is the size of eQVzz/h, for the isotope's tabulated quadrupole moment Q (Stone, IAEA, INDC(NDS)-0833, 2021).", "The remaining notes are on the crystal's structure and ground state.", "r²SCAN puts Cu's and Ag's filled d levels too high, so such a compound's gap is typically 0.6 to 1.1 eV too narrow, and can close."], "caution": "Some of these results are doubtful; see the notes after them.", "values": {"sites": {"Ag": {"Vzz_1e21_V_per_m2": 4.76, "asymmetry": 0.94}, "Ga": {"Vzz_1e21_V_per_m2": 0.16, "asymmetry": 0.4, "Vzz_axis": "at 68° to its shortest bond (to S)", "isotope": "69Ga", "quadrupole_coupling_size_MHz": 0.66, "highest_NQR_line_MHz": 0.338}, "Se": {"Vzz_1e21_V_per_m2": -17.1, "asymmetry": 0.95}, "S": {"Vzz_1e21_V_per_m2": -9.22, "asymmetry": 0.68, "isotope": "33S", "quadrupole_coupling_size_MHz": 15.5, "highest_NQR_line_MHz": 8.31}}}, "structure": {"cell": {"a": 5.77, "b": 5.988, "c": 10.69}, "sites": [["Ag", "4c", 0, 0.25, 0.1057], ["Ga", "4c", 0, 0.25, 0.6228], ["Se", "4a", 0.2737, 0, 0.25], ["S", "4b", 0.25, 0.5466, 0]], "relaxed_in": "r²SCAN", "starting_structure": "a calculated one from the Open Quantum Materials Database"}, "ground_state": {"method": "r²SCAN", "program": "dft", "energy_above_hull_meV_per_atom": 4, "magnetic_order": "none"}, "notes_on_the_results": {"notes": ["By Löwdin's projections, Ga's p orbital along the axis of Vzz holds 0.57 electrons, and the two across it 0.56 each on average. These counts move charge from anions to cations, so they compare only between sites with like neighbours, and to about 0.03 electron. So small an imbalance says little about the gradient.", "Where the asymmetry is near 1, Vzz's sign and axis say little."]}, "run_times": {"this_property": ["r²SCAN single point with electric field gradients (8 atoms, 240 k-points): 14 s on 4 vCPUs (Intel Xeon).", "r²SCAN single point (8 atoms, 240 k-points): 19 s on 4 vCPUs (Intel Xeon).", "Together these used 2.2 vCPU-minutes."]}}